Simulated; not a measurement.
{"formula": "SrAlIO6", "space_group": "P-31c", "property": "refractive index and optical absorption", "method": {"name": "r²SCAN by independent particles, moved to HSE06's gap, without excitons, local fields, phonons or spin–orbit coupling", "program": "dft", "known_error": "In our tests on 54 crystals with direct gaps over 1.2 eV, it missed the refractive index measured below the gap by 3% on average, while Abbe numbers were about a quarter too high, and absorption near the edge was often only half the measured."}, "notes": ["If p, d or f levels of I form a band edge, spin–orbit coupling mixes them, which can brighten a weak or forbidden transition, though not one that parity forbids, and can shrink the spread between polarisations.", "The remaining notes are on the crystal's structure and ground state.", "The gap in r²SCAN is typically 20 to 30% too narrow, by our tests."], "structure": {"cell": {"a": 5.035, "c": 10.849}, "sites": [["Sr", "2b", 0, 0, 0], ["Al", "2c", "1/3", "2/3", 0.25], ["I", "2d", "2/3", "1/3", 0.25], ["O", "12i", 0.0043, 0.3825, 0.6523]], "relaxed_in": "r²SCAN", "starting_structure": "a calculated one from the Alexandria database"}, "values": {"refractive_index_at_long_wavelengths": 1.75, "electronic_permittivity": 3.08, "refractive_index_at_589_nm": 1.78, "refractive_index_at_589_nm_by_polarisation": {"across c": 1.79, "along c": 1.75}, "birefringence_at_long_wavelengths": 0.035, "birefringence_at_589_nm": 0.039, "abbe_number": 49, "onset_of_direct_absorption_at_1_per_μm_eV": 5.41, "onset_above_band_gap_eV": 0.43, "onset_of_direct_absorption_at_10_per_μm_eV": 5.75, "direct_absorption_at_589_nm_per_μm": 0, "efficiency_of_an_ideal_solar_cell_0.5_μm_thick_by_direct_absorption_percent": 0.0}, "ground_state": {"method": "r²SCAN", "program": "dft", "energy_above_hull_meV_per_atom": 0, "magnetic_order": "none"}, "notes_on_the_results": {"notes": ["Every transition is moved up by 1.22 eV, which makes the least direct gap 5.06 eV, as in HSE06. The band gap in HSE06 is 4.98 eV, and without phonons nothing is absorbed between the two.", "The transition across r²SCAN's least direct gap, at Γ, is forbidden or nearly so: its Kane energy 2|p|²/m is under 0.01 eV. The first transition at that point whose mean Kane energy is 1 eV or more lies 0.46 eV higher.", "Direct absorption that is under 1 per μm, but can still matter in a thick piece, begins at the least direct gap of 5.06 eV.", "Some polarisation reaches 1 per μm at 5.35 eV, and at 5.49 eV all of them do, a spread of 0.14 eV. By axis, it is first reached at 5.49 eV across c and 5.35 eV along c.", "Up to 12 eV, the mean ε₂, smoothed by 0.1 eV, has 5 peaks, of which the lowest in energy and the most prominent are 2.1 at 6.0 eV, 2.0 at 6.6 eV, 2.8 at 9.4 eV and 8.1 at 11.1 eV.", "The onsets share the error of HSE06's gap. In our tests on crystals other than halides to which it gave 4 to 6 eV, HSE06 missed 14 measured band gaps by 0.4 eV on average, nearly always too narrow, and 28 edges of absorption by as much, either way."]}, "run_times": {"this_property": ["HSE06 single point with band energies (18 atoms, 32 k-points, bands at 1 k-point): 19 s on 16 vCPUs (AMD EPYC).", "r²SCAN single point with independent-particle optics (18 atoms, 75 k-points, 129 bands, k·p interpolation between the k-points): 76 s on 4 vCPUs (Intel Xeon).", "r²SCAN single point with independent-particle optics (18 atoms, 75 k-points, 1 k-point for the optics, 41 empty bands): 24 s on 4 vCPUs (Intel Xeon).", "Together these used 12 vCPU-minutes."]}}